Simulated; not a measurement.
{"formula": "Mg30NiFeO32", "space_group": "P4/mmm", "property": "relaxed structure and formation energy", "method": {"name": "r²SCAN+U (U = 2.4 eV on Ni and 2.5 eV on Fe)", "program": "dft", "known_error": "On oxides and halides with a U in our tests, it missed measured formation enthalpies by 0.03 eV per atom and volumes by 1% on average. Its competing phases and elements may have used any of our builds. Put on one zero, their energies agreed within 0.13 meV per atom in nine of ten, but about one magnetic run in fifty ended in another state."}, "notes": ["A learned potential took the relaxation's first steps, and DFT finished it. No distortion of lower symmetry was looked for, except any that an order of spins or orbitals brings, so the crystal may be unstable against one.", "The hull is built from a list of measured and predicted phases of these elements, in the same method. Most of those were relaxed by a learned potential and then loosely by DFT, which in a few left the potential's cell as it was.", "The energies of the metals with a U, and of O₂, F₂ and Cl₂, each have a shift that is fitted to measured formation enthalpies.", "A label such as Mg1 counts that element's sites, in the structure's order.", "The formation energy is relative to hcp Mg, Ni's fitted energy, Fe's fitted energy and O₂'s fitted energy.", "Our list of phases has no other structure of this formula, so none was compared.", "The relaxed crystal is itself among the listed phases, one from the Materials Project.", "In our tests on oxides, the gap in r²SCAN with a U missed measured ones by 0.5 eV on average, and was about as often too wide as too narrow.", "r²SCAN+U can choose the wrong magnetic order, or give one to a crystal that really has none."], "caution": "Some of these results are doubtful; see the notes after them.", "values": {"formation_energy_eV_per_atom": -2.94, "energy_above_hull_meV_per_atom": 5, "band_gap_eV": 2.74, "density_g_per_cm3": 3.77, "volume_Å3_per_atom": 9.32, "magnetic_order": "ferrimagnetic", "kind_of_order_is_decided_in_this_method": false, "net_moment_μB_per_formula_unit": 2.0, "dimensions_of_bonding": 3, "is_polar": false, "nearest_neighbours_Å": {"Mg–O": 2.05, "Fe–O": 2.09, "Ni–O": 2.11}, "neighbours": {"Mg1, Mg2, Mg3, Mg4, Mg5, Mg6, Mg7 and Mg8": "6 O at 2.05 to 2.11 Å [MgO₆ octahedron]", "Ni": "6 O at 2.11 Å [NiO₆ octahedron]", "Fe": "6 O (2 at 2.09 and 4 at 2.16 Å) [FeO₆ octahedron]", "O1, O3, O4, O5 and O8": "6 Mg at 2.09 to 2.11 Å", "O2": "1 Fe at 2.09 Å, 1 Ni at 2.11 Å and 4 Mg at 2.11 Å", "O6": "5 Mg at 2.10 Å and 1 Ni at 2.11 Å", "O7": "5 Mg (1 at 2.05, 2 at 2.10 and 2 at 2.11 Å) and 1 Fe at 2.16 Å"}, "shortest_distances_of_other_pairs_Å": {"Mg–Mg": 2.97, "Mg–Ni": 2.97, "Mg–Fe": 2.98}, "lowest_mixture_of_other_formulas": [{"formula": "MgO", "space_group": "Fm-3m", "share_of_atoms": 0.875, "formation_energy_eV_per_atom": -3.047, "structure_is_from": "the Materials Project"}, {"formula": "Mg3NiO4", "space_group": "Pm-3m", "share_of_atoms": 0.062, "formation_energy_eV_per_atom": -2.607, "structure_is_from": "the Materials Project"}, {"formula": "MgFe2O4", "space_group": "P4_122", "share_of_atoms": 0.055, "formation_energy_eV_per_atom": -2.111, "structure_is_from": "the Materials Project"}, {"formula": "Ni", "share_of_atoms": 0.008}], "energy_above_that_mixture_meV_per_atom": 5}, "structure": {"cell": {"a": 8.425, "c": 8.403}, "sites": [["Mg", "1a", 0, 0, 0], ["Mg", "1b", 0, 0, 0.5], ["Mg", "2e", 0, 0.5, 0.5], ["Mg", "2f", 0, 0.5, 0], ["Mg", "4j", 0.2505, 0.2505, 0], ["Mg", "4k", 0.2503, 0.2503, 0.5], ["Mg", "8s", 0.2499, 0, 0.2501], ["Mg", "8t", 0.2492, 0.5, 0.2495], ["Ni", "1c", 0.5, 0.5, 0], ["Fe", "1d", 0.5, 0.5, 0.5], ["O", "2g", 0, 0, 0.2496], ["O", "2h", 0.5, 0.5, 0.2509], ["O", "4i", 0, 0.5, 0.2487], ["O", "4l", 0.2501, 0, 0], ["O", "4m", 0.2492, 0, 0.5], ["O", "4n", 0.2493, 0.5, 0], ["O", "4o", 0.2434, 0.5, 0.5], ["O", "8r", 0.2505, 0.2505, 0.2498]], "relaxed_in": "r²SCAN+U (U = 2.4 eV on Ni and 2.5 eV on Fe)", "before_relaxation": {"source": "a calculated one from the Materials Project", "space_group": "P4/mmm", "cell": {"a": 8.522, "c": 8.506}, "sites": [["Mg", "1a", 0, 0, 0], ["Mg", "1b", 0, 0, 0.5], ["Mg", "2e", 0, 0.5, 0.5], ["Mg", "2f", 0, 0.5, 0], ["Mg", "4j", 0.2505, 0.2505, 0], ["Mg", "4k", 0.2504, 0.2504, 0.5], ["Mg", "8s", 0.2501, 0, 0.2501], ["Mg", "8t", 0.2495, 0.5, 0.2497], ["Ni", "1c", 0.5, 0.5, 0], ["Fe", "1d", 0.5, 0.5, 0.5], ["O", "2g", 0, 0, 0.2496], ["O", "2h", 0.5, 0.5, 0.2509], ["O", "4i", 0, 0.5, 0.2488], ["O", "4l", 0.2502, 0, 0], ["O", "4m", 0.2494, 0, 0.5], ["O", "4n", 0.2499, 0.5, 0], ["O", "4o", 0.2437, 0.5, 0.5], ["O", "8r", 0.2506, 0.2506, 0.2497]]}}, "notes_on_the_results": {"notes": ["Through its 6 O, each Mg shares edges with 10 to 12 Mg, 0 to 1 Ni and 0 to 1 Fe, and corners with 4 to 6 Mg (Mg–O–Mg 177 to 180°), 0 to 2 Ni and 0 to 2 Fe. Through its 6 O, Ni shares edges with 12 Mg, and corners with 4 Mg and 2 Fe. Through its 6 O, Fe shares edges with 12 Mg, and corners with 4 Mg and 2 Ni.", "The lowest calculated mixture of competing phases rests on the fitted energy of Ni, with which that metal's compounds are usually off by 0.1 eV for each of its atoms, and seldom by over 0.3. Alloys and other metal-rich compounds of Ni are left out in r²SCAN+U, and one of them might lower the mixture.", "The magnetic order is undecided, since the lowest states are too close to rank with confidence.", "Occupations of the d shells' natural orbitals, out of 1 for each spin, with U = 2.5 eV on Fe and 2.4 eV on Ni: Ni, majority 1.00 × 5 and minority 1.00 × 3, 0.17, 0.15; Fe, majority 1.00 × 4, 0.99 and minority 0.99, 0.14, 0.10, 0.04 × 2.", "The electrons with a U may settle in several states, and this is the lowest that a search found in this cell.", "Whether the band gap is direct is left open, since the calculated cell is nearly 32 copies of a smaller one, whose bands it folds together."]}, "run_times": {"relaxation_and_ground_state": ["The learned potential PET-OMat, first guess at the structure, which DFT may not use (64 atoms): 10 s on 4 vCPUs (Intel Xeon).", "r²SCAN+U single point, 18 runs (spin-polarised): from 10 s (64 atoms, 16 k-points, light settings) to 62 s (128 atoms, 48 k-points) on 16 vCPUs (AMD EPYC), summing to 7.3 min.", "r²SCAN+U single point (64 atoms, 3×3×3 k-mesh, light settings): 26 s on 4 vCPUs (AMD EPYC).", "r²SCAN+U search for the lowest filling of the orbitals (64 atoms, 4 k-points, spin-polarised, light settings): 2.5 min on 16 vCPUs (AMD EPYC).", "r²SCAN+U search for the lowest filling of the orbitals (64 atoms, 4 k-points, spin-polarised, light settings): 49 s on 4 vCPUs (AMD EPYC).", "r²SCAN+U relaxation (64 atoms, 3×3×3 k-mesh, spin-polarised, 5 steps): 29 s on 16 vCPUs (AMD EPYC).", "r²SCAN+U single point with band energies, 3 runs (64 atoms, 96 k-points, spin-polarised): from 67 s (bands at 27 k-points) to 84 s (bands at 55 k-points) on 16 vCPUs (AMD EPYC), summing to 3.6 min.", "Together these used 3.8 vCPU-hours."]}}